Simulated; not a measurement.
{"formula": "Zr3Al5", "space_group": "Pmmm", "property": "electric field gradients and quadrupole couplings", "method": {"name": "r²SCAN", "program": "dft", "known_error": "In our tests on 74 crystals, 83 quadrupole couplings of various elements lay typically 10% from the measured ones, and within 25% four times in five, though small ones can be far off."}, "notes": ["The gradients are for atoms at rest. Vzz is the tensor's principal value of largest size. A coupling is the size of eQVzz/h, for the isotope's tabulated quadrupole moment Q (Stone, IAEA, INDC(NDS)-0833, 2021). A site's number counts its element's sites in the structure's order."], "caution": "Some of these results are doubtful; see the notes after them.", "structure": {"cell": {"a": 4.071, "b": 4.196, "c": 8.583}, "sites": [["Zr", "1a", 0, 0, 0], ["Zr", "2s", 0.5, 0, 0.2719], ["Al", "1c", 0, 0, 0.5], ["Al", "1f", 0.5, 0.5, 0], ["Al", "1h", 0.5, 0.5, 0.5], ["Al", "2r", 0, 0.5, 0.2455]], "relaxed_in": "r²SCAN", "starting_structure": "a guess, made by putting other elements into another crystal's structure, and relaxing or resizing it with learned potentials"}, "values": {"sites": {"Zr1": {"Vzz_1e21_V_per_m2": 3.96, "asymmetry": 0.66, "isotope": "91Zr", "quadrupole_coupling_size_MHz": 16.9, "highest_NQR_line_MHz": 4.72}, "Zr2": {"Vzz_1e21_V_per_m2": 3.23, "asymmetry": 0.28, "isotope": "91Zr", "quadrupole_coupling_size_MHz": 13.8, "highest_NQR_line_MHz": 4.06}, "Al1": {"Vzz_1e21_V_per_m2": 2.77, "asymmetry": 0.63, "Vzz_axis": "along b", "isotope": "27Al", "quadrupole_coupling_size_MHz": 9.82, "highest_NQR_line_MHz": 2.76}, "Al2": {"Vzz_1e21_V_per_m2": -2.65, "asymmetry": 0.49, "Vzz_axis": "along b", "isotope": "27Al", "quadrupole_coupling_size_MHz": 9.38, "highest_NQR_line_MHz": 2.7}, "Al3": {"Vzz_1e21_V_per_m2": 3.26, "asymmetry": 0.26, "Vzz_axis": "along a", "isotope": "27Al", "quadrupole_coupling_size_MHz": 11.6, "highest_NQR_line_MHz": 3.43}, "Al4": {"Vzz_1e21_V_per_m2": -2.33, "asymmetry": 0.61, "Vzz_axis": "along b", "isotope": "27Al", "quadrupole_coupling_size_MHz": 8.25, "highest_NQR_line_MHz": 2.33}}}, "ground_state": {"method": "r²SCAN", "program": "dft", "energy_above_hull_meV_per_atom": 76, "magnetic_order": "none"}, "notes_on_the_results": {"notes": ["By Löwdin's projections, Al1's p orbital along the axis of Vzz holds 0.61 electrons, and the two across it 0.76 each on average; Al2's p orbital along the axis of Vzz holds 0.92 electrons, and the two across it 0.71 each on average; Al3's p orbital along the axis of Vzz holds 0.60 electrons, and the two across it 0.80 each on average. These counts move charge from anions to cations, so they compare only between sites with like neighbours, and to about 0.03 electron. In our tests such counts followed large changes of a gradient, but not always those of about 10%.", "At Zr1 and Zr2, a coarser mesh of k-points may change the gradient by up to a quarter, or by 0.04 × 10²¹ V/m² where it is small.", "The remaining notes are on the crystal's structure and ground state.", "Another structure of this formula, one built by analogy with a form of Zr₃Ga₅, in space group Cmcm, lies 45 meV per atom below the crystal."]}, "run_times": {"this_property": ["r²SCAN single point with electric field gradients, 2 runs (8 atoms): 8 s (2,730 k-points) and 11 s (1,210 k-points) on 16 vCPUs.", "r²SCAN single point (8 atoms, 600 k-points): 20 s on 4 vCPUs (Intel Xeon).", "Together these used 6.4 vCPU-minutes."]}}